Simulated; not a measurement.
{"formula": "TaNbMo2B4", "space_group": "Amm2", "property": "optical response and colour of a metal", "method": {"name": "r²SCAN", "program": "dft", "known_error": "In our tests on 21 metals, its reflectance near 633 nm missed the measured one by 4 percentage points in the median, but by 19 to 28 in copper, TiN and AuAl₂, and in an earlier test by 38 in VN."}, "notes": ["The spectrum is that of independent particles, without local fields or spin–orbit coupling. The free electrons' damping isn't calculated, but taken as 0.1 eV. The transitions between bands are smeared by 0.1 eV, and their lifetimes, which would smooth peaks and dips, are left out.", "A reflectance is a flat surface's at normal incidence, and the colour is that of its mirror reflection in daylight. They and ε are means over polarisations. The film is free-standing and has that mean ε, and the sunlight is AM1.5G. The sphere is far smaller than the wavelength, and a value for a range is a mean over photon energy.", "The lowest plasmon is taken as the first energy at which ε₁ rises through zero with an ε₂ under 2, or under 5 if that zero is sharp."], "values": {"unscreened_plasma_energy_of_free_electrons_eV": 5.9, "least_unscreened_plasma_energy_over_polarisations_eV": 5.25, "polarisation_of_plasmon_and_onset": "along c", "lowest_plasmon_eV": null, "interband_onset_eV": null, "reflectance_percent": {"450 nm": 47, "550 nm": 51, "633 nm": 54, "650 nm": 55}, "permittivity_at_633_nm": {"ε1": 0.21, "ε2": 18}, "interband_ε2": {"0.5 eV": 35, "0.75 eV": 38, "1 eV": 33, "1.25 eV": 26, "1.5 eV": 28, "2 eV": 18, "3 eV": 15, "5 eV": 16}, "colour_CIELAB": {"L*": 77, "a*": 2, "b*": 4, "C*": 5}, "sunlight_absorbed_by_an_opaque_piece_percent": 40, "daylight_through_a_10_nm_film_percent": 26, "width_of_hyperbolic_range_eV": 0.0, "absorption_of_a_small_sphere_in_water_um2_per_um3": {"400 to 700 nm": 14, "700 to 1350 nm": 5.0}, "mean_interband_ε2_from_800_to_2500_nm": 32}, "structure": {"cell": {"a": 6.237, "b": 3.226, "c": 8.579}, "sites": [["Ta", "2a", 0, 0, 0], ["Nb", "2b", 0.5, 0, 0], ["Mo", "4c", 0.2497, 0, 0.2905], ["B", "2a", 0, 0, 0.7068], ["B", "2b", 0.5, 0, 0.7059], ["B", "4c", 0.2492, 0, 0.5883]], "relaxed_in": "r²SCAN", "starting_structure": "a calculated one, made by putting other elements into a structure from the Materials Project or the Crystallography Open Database and relaxing it with the learned potential PET-OMat"}, "ground_state": {"method": "r²SCAN", "program": "dft", "energy_above_hull_meV_per_atom": 0, "magnetic_order": "none"}, "notes_on_the_results": {"notes": ["The free electrons' plasma energy is 5.90 eV (6.2 along a, 5.2 along b and 6.2 along c). The plasmon is given for light polarised along c, where the crystal conducts best. That polarisation's ε₁ first rises through zero at 2.10 eV, but with an ε₂ of 16 that is too damped to count as a plasmon. That polarisation has no plasmon up to 24 eV.", "Up to 8 eV, the mean ε₂ of the transitions between bands has a local peak of 18 at 4.4 eV. For light polarised along c, the ε₂ of the transitions between bands is already over 1 at 0.3 eV, the lowest energy that is looked at, so no onset is given.", "At 633 nm, by axis, ε is −8.6 + 18i along a, 10 + 20i along b and −0.93 + 17i along c. Depending on the polarisation, it reflects 63% along a, 49% along b and 52% along c, a contrast of 14 points.", "The absorption of a small sphere of it in water has no strong, clear peak between 0.5 and 5 eV, but rises to 33 μm² per μm³ by 5 eV. The sphere's plasmon needs ε₁ near −3.5 and a small ε₂.", "From 1.21 eV to 2.72 eV, ε₁ is negative for one polarisation and positive for another, and that is the widest of several such stretches. But to count as hyperbolic it has to be larger in size than ε₂ in both, and no such range is 0.05 eV wide. Within that stretch it comes nearest at 1.93 eV, where ε is −9.0 + 18i along a, 9.5 + 19i along b and −1.2 + 17i along c."]}, "run_times": {"this_property": ["r²SCAN single point with independent-particle optics (8 atoms, 750 k-points, 85 bands, k·p interpolation between the k-points): 84 s on 4 vCPUs (AMD EPYC)."]}}